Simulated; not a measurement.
{"formula": "Ca3MnN3", "space_group": "Cmcm", "property": "band gap", "method": {"name": "HSE06, without phonons or spin–orbit coupling", "program": "dft", "known_error": "In our tests on 44 magnetic insulators of 3d metals, HSE06 missed the measured gap, mostly an edge of absorption, by 0.7 eV on average, and was usually too wide."}, "notes": ["HSE06's band edges were sought on its k-mesh, at points where the ground state's bands lie at or near their edges, and where its own levels pointed to a narrower gap. So a place that symmetry doesn't fix is usually taken from those bands, and is only rough.", "HSE06 can hold up moments and open a false gap in a compound that is really a metal, as many with one d electron or a mixed valence are.", "Coordinates of k are in the reciprocal axes of the conventional cell.", "The remaining notes are on the crystal's structure and ground state.", "r²SCAN can choose the wrong magnetic order, or give one to a crystal that really has none."], "values": {"band_gap_eV": 1.54, "gap_type": "indirect", "valence_top_at": "near k = (0.53, 0, 0)", "conduction_bottom_at": "zone-boundary point k = (0.5, 0.5, 0.5)", "least_direct_gap_eV": 1.76, "least_direct_gap_at": "zone-boundary point k = (0.5, 0.5, 0.5)"}, "structure": {"cell": {"a": 8.337, "b": 10.183, "c": 5.012}, "sites": [["Ca", "4c", 0, 0.1078, 0.25], ["Ca", "8g", 0.2123, 0.384, 0.25], ["Mn", "4c", 0, 0.6995, 0.25], ["N", "4c", 0, 0.8745, 0.25], ["N", "8g", 0.1921, 0.6255, 0.25]], "relaxed_in": "r²SCAN", "starting_structure": "a calculated one from the Materials Project"}, "ground_state": {"method": "r²SCAN", "program": "dft", "energy_above_hull_meV_per_atom": 0, "band_gap_eV": 0.45, "magnetic_order": "antiferromagnetic"}, "run_times": {"this_property": ["HSE06 single point with band energies (14 atoms, 36 k-points, bands at 2 k-points, spin-polarised): 3.1 min on 16 vCPUs (Intel Xeon)."]}}